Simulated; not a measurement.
{"formula": "Ta4SiTe4", "space_group": "Pbam", "property": "relaxed structure and formation energy", "method": {"name": "r²SCAN+rVV10", "program": "dft", "known_error": "On crystals of molecules or chains in our tests, it missed measured formation enthalpies by 0.07 eV per atom and volumes by 3% on average. Its competing phases and elements may have used any of our builds. Put on one zero, their energies agreed within 0.13 meV per atom in nine of ten, but about one magnetic run in fifty ended in another state."}, "notes": ["A learned potential took the relaxation's first steps, and DFT finished it. No distortion of lower symmetry was looked for, except any that an order of spins or orbitals brings, so the crystal may be unstable against one.", "The values with spin–orbit coupling rest on a further run, with no atom moved. All the others leave it out.", "The hull is built from a list of measured and predicted phases of these elements, in the same method. Most of those were relaxed by a learned potential and then loosely by DFT, which in a few left the potential's cell as it was.", "In our tests the cohesive energies of 22 transition metals missed by 0.4 eV per atom on average, and a compound carries its elements' errors in proportion.", "A label such as Ta1 counts that element's sites, in the structure's order.", "The formation energy is relative to bcc Ta, diamond Si and trigonal Te.", "Our list of phases has no other structure of this formula, so none was compared.", "Its band edges weren't searched for again with spin–orbit coupling, so its gap with that may be too wide. Its two gaps alone don't show whether spin–orbit coupling has inverted the bands."], "caution": "Some of these results are doubtful; see the notes after them.", "values": {"formation_energy_eV_per_atom": -0.575, "energy_above_hull_meV_per_atom": 0, "cohesive_energy_eV_per_atom": 5.93, "band_gap_eV": 0.0, "states_at_fermi_level_per_eV_per_atom": 0.08, "unenhanced_sommerfeld_coefficient_mJ_per_K2_per_mol_of_atoms": 0.19, "density_g_per_cm3": 8.9, "volume_Å3_per_atom": 26.18, "magnetic_order": "none", "formation_energy_with_spin_orbit_eV_per_atom": -0.575, "band_gap_with_spin_orbit_eV": 0.1, "dimensions_of_bonding": 1, "is_polar": false, "nearest_neighbours_Å": {"Si–Si": 2.4, "Ta–Si": 2.58, "Ta–Te": 2.83}, "neighbours": {"Ta1, Ta2, Ta3 and Ta4": "2 Si at 2.58 to 2.59 Å, 4 Te at 2.83 to 2.93 Å and 6 Ta at 2.96 to 3.25 Å", "Si": "2 Si at 2.40 Å and 8 Ta (4 at 2.58 and 4 at 2.59 Å)", "Te1, Te2, Te3 and Te4": "4 Ta at 2.83 to 2.93 Å"}, "lowest_mixture_of_other_formulas": [{"formula": "Ta2Te3", "space_group": "C2/m", "share_of_atoms": 0.37, "formation_energy_eV_per_atom": -0.417, "structure_is_from": "the Materials Project"}, {"formula": "TaTe2", "space_group": "C2/m", "share_of_atoms": 0.333, "formation_energy_eV_per_atom": -0.428, "structure_is_from": "the Materials Project"}, {"formula": "Ta5Si3", "space_group": "I4/mcm", "share_of_atoms": 0.296, "formation_energy_eV_per_atom": -0.682, "structure_is_from": "the Materials Project"}], "energy_above_that_mixture_meV_per_atom": -76}, "measured": ["Measured at an unlisted temperature: a = 10.536 Å, b = 18.275 Å and c = 4.799 Å (Badding and DiSalvo, Inorganic Chemistry, 1990; COD 1005046). The relaxed volume is 2.0% larger. In the measured cell, the relaxed fractional coordinates put every atom within 0.08 Å of its measured place.", "Measured: volume 25.67 Å³/atom (diffraction)."], "structure": {"cell": {"a": 10.658, "b": 18.458, "c": 4.791}, "sites": [["Ta", "4g", 0.0616, 0.1185, 0], ["Ta", "4g", 0.2064, 0.9654, 0], ["Ta", "4h", 0.1024, 0.8915, 0.5], ["Ta", "4h", 0.189, 0.0595, 0.5], ["Si", "4e", 0, 0, 0.25], ["Te", "4g", 0.1715, 0.6028, 0], ["Te", "4g", 0.1761, 0.8127, 0], ["Te", "4h", 0.1037, 0.2059, 0.5], ["Te", "4h", 0.1437, 0.4385, 0.5]], "relaxed_in": "r²SCAN+rVV10", "before_relaxation": {"source": "a measured one from the Crystallography Open Database", "space_group": "Pbam", "cell": {"a": 10.536, "b": 18.275, "c": 4.799}, "sites": [["Ta", "4g", 0.0655, 0.1195, 0], ["Ta", "4g", 0.2086, 0.9631, 0], ["Ta", "4h", 0.1012, 0.8892, 0.5], ["Ta", "4h", 0.1935, 0.0587, 0.5], ["Si", "4e", 0, 0, 0.2549], ["Te", "4g", 0.1655, 0.6004, 0], ["Te", "4g", 0.1725, 0.8094, 0], ["Te", "4h", 0.1105, 0.2064, 0.5], ["Te", "4h", 0.1422, 0.435, 0.5]]}}, "notes_on_the_results": {"notes": ["The states at the Fermi level are averaged over about 0.1 eV. Its bands overlap so little that this average may be what gives it most of them, so they and the Sommerfeld coefficient are only rough.", "Through its 4 Te, each Ta shares edges with 4 Ta, and corners with 4 Ta (Ta–Te–Ta 69 to 111°). That count leaves out Si.", "The strongest bonds, judged by their lengths, form chains, and the shortest contact between those is Te–Te at 3.81 Å.", "The relaxed crystal is itself among the listed phases, one from the Materials Project, and the Materials Project or the COD lists a sample in its space group.", "No lower state came from starting with parallel spins.", "It has no gap, as the valence and conduction bands overlap, by at least 0.06 eV.", "Its bands, in r²SCAN+rVV10, touch or overlap only slightly, and that functional can close a real gap."]}, "run_times": {"relaxation_and_ground_state": ["The learned potential PET-MAD, first guess at the structure, which DFT may not use (36 atoms): 18 s on 4 vCPUs (Intel Xeon).", "r²SCAN+rVV10 single point, 5 runs (36 atoms): from 23 s (36 k-points, light settings) to 36 s (64 k-points) on 16 vCPUs (AMD EPYC), summing to 2.5 min.", "r²SCAN+rVV10 relaxation, 2 runs (36 atoms): 44 s (20 k-points, 6 steps) and 81 s (96 k-points, 4 steps) on 16 vCPUs (AMD EPYC).", "r²SCAN+rVV10 single point with band energies, 3 runs (36 atoms, 60 k-points): from 47 s (bands at 37 k-points) to 88 s (bands at 82 k-points) on 16 vCPUs (AMD EPYC), summing to 3.2 min.", "r²SCAN+rVV10 single point with density of states (36 atoms, 24 k-points, 192-point k-mesh for the density of states): 1.8 min on 16 vCPUs (AMD EPYC).", "r²SCAN+rVV10+SOC single point with density of states (36 atoms, 24 k-points, 192-point k-mesh for the density of states): 40 min on 16 vCPUs (AMD EPYC).", "r²SCAN+rVV10+SOC single point with band energies (36 atoms, 24 k-points, bands at 15 k-points): 1.9 min on 16 vCPUs (AMD EPYC).", "Together these used 14 vCPU-hours."]}}